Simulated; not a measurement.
{"series": "Er on Zn's site in different crystals, at a charge of +1, as a scatterer of heat", "what_changes": "the host, in order of its own conductivity", "about": "These values are gathered from the members' own records, and the series may have further members that aren't given here. A pair of members is compared in the methods that have both. The methods disagree on it if two put it in opposite orders, each by more than any stated margin, and it's otherwise too close to tell if one is within that margin. Signs are counted likewise. A percentage is null where the mean size is within the margin. Agreement between methods doesn't show that they're right.", "quantities": [{"quantity": "the thermal resistivity that 1e20 defects per cm³ add at 300 K, in m K/kW", "methods_and_checks": ["Each value is from VASP's force constants in that method, our T-matrix for one defect, and phono3py's Boltzmann equation, with our own sum over the three lowest branches. HSE06 and PBEsol take part of their force constants from r²SCAN, so the three aren't independent. Scattering by free carriers is left out, and for dopants that give them the measured added resistivity is typically four times r²SCAN's. For other impurities r²SCAN's is typically off by a factor of 1.6, either way. Both missed our pass mark of 1.5. Defects nearly always lower the conductivity, so the tally of signs says little here."], "members": [{"member": "ordered InGaZnO4", "r²SCAN": 14.1, "HSE06": 13.0, "PBEsol": 14.4}, {"member": "ZnO", "r²SCAN": 17.8, "HSE06": 16.3, "PBEsol": 17.8}], "agreement": {"all methods": {"on_each_member's_sign": {"agree": 2, "disagree": 0}, "on_each_pair's_order": {"agree": 1, "disagree": 0}}, "HSE06 against r²SCAN": {"on_each_member's_sign": {"agree": 2, "disagree": 0}, "on_each_pair's_order": {"agree": 1, "disagree": 0}, "mean_difference": -1.3, "mean_absolute_difference_as_percent_of_the_mean_size": 8.2, "mean_absolute_difference_in_changes_between_members_as_percent_of_their_mean_size": 10.8}, "PBEsol against r²SCAN": {"on_each_member's_sign": {"agree": 2, "disagree": 0}, "on_each_pair's_order": {"agree": 1, "disagree": 0}, "mean_difference": 0.15, "mean_absolute_difference_as_percent_of_the_mean_size": 0.9, "mean_absolute_difference_in_changes_between_members_as_percent_of_their_mean_size": 8.1}}}, {"quantity": "the fall in the conductivity, as a mean over directions, at 300 K with 1e20 defects per cm³, in per cent", "methods_and_checks": ["Each value is from VASP's force constants in that method, our T-matrix for one defect, and phono3py's Boltzmann equation, with our own sum over the three lowest branches. HSE06 and PBEsol take part of their force constants from r²SCAN, so the three aren't independent. Scattering by free carriers is left out, and for dopants that give them the measured added resistivity is typically four times r²SCAN's. For other impurities r²SCAN's is typically off by a factor of 1.6, either way. Both missed our pass mark of 1.5. Defects nearly always lower the conductivity, so the tally of signs says little here."], "members": [{"member": "ordered InGaZnO4", "r²SCAN": 25.7, "HSE06": 25.0, "PBEsol": 25.1}, {"member": "ZnO", "r²SCAN": 44.7, "HSE06": 45.6, "PBEsol": 43.9}], "agreement": {"margin": 1.0, "all methods": {"on_each_member's_sign": {"agree": 2, "disagree": 0}, "on_each_pair's_order": {"agree": 1, "disagree": 0}}, "HSE06 against r²SCAN": {"on_each_member's_sign": {"agree": 2, "disagree": 0}, "on_each_pair's_order": {"agree": 1, "disagree": 0}, "mean_difference": 0.1, "mean_absolute_difference_as_percent_of_the_mean_size": 2.3, "mean_absolute_difference_in_changes_between_members_as_percent_of_their_mean_size": 8.4}, "PBEsol against r²SCAN": {"on_each_member's_sign": {"agree": 2, "disagree": 0}, "on_each_pair's_order": {"agree": 1, "disagree": 0}, "mean_difference": -0.7, "mean_absolute_difference_as_percent_of_the_mean_size": 2.0, "mean_absolute_difference_in_changes_between_members_as_percent_of_their_mean_size": 1.1}}}, {"quantity": "the guest's mean stiffness against being moved alone, as a change in per cent from that of the atom that it replaces", "methods_and_checks": ["Each value is from VASP's force constants in that method, our T-matrix for one defect, and phono3py's Boltzmann equation, with our own sum over the three lowest branches. HSE06 and PBEsol take part of their force constants from r²SCAN, so the three aren't independent. Scattering by free carriers is left out, and for dopants that give them the measured added resistivity is typically four times r²SCAN's. For other impurities r²SCAN's is typically off by a factor of 1.6, either way. Both missed our pass mark of 1.5."], "members": [{"member": "ordered InGaZnO4", "r²SCAN": 95.0, "HSE06": 98.0, "PBEsol": 98.0}, {"member": "ZnO", "r²SCAN": 79.0, "HSE06": 87.0, "PBEsol": 85.0}], "agreement": {"margin": 2.0, "all methods": {"on_each_member's_sign": {"agree": 2, "disagree": 0}, "on_each_pair's_order": {"agree": 1, "disagree": 0}}, "HSE06 against r²SCAN": {"on_each_member's_sign": {"agree": 2, "disagree": 0}, "on_each_pair's_order": {"agree": 1, "disagree": 0}, "mean_difference": 5.5, "mean_absolute_difference_as_percent_of_the_mean_size": 6.3, "mean_absolute_difference_in_changes_between_members_as_percent_of_their_mean_size": 31.2}, "PBEsol against r²SCAN": {"on_each_member's_sign": {"agree": 2, "disagree": 0}, "on_each_pair's_order": {"agree": 1, "disagree": 0}, "mean_difference": 4.5, "mean_absolute_difference_as_percent_of_the_mean_size": 5.2, "mean_absolute_difference_in_changes_between_members_as_percent_of_their_mean_size": 18.8}}}]}